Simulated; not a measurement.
{"formula": "Y3GaS6", "space_group": "Cmc2_1", "property": "surface energy and band edges", "of": {"face": "(1 1 0)", "termination": "S, with Y at 0.25 Å, S at 0.54 Å and S at 1.04 Å beneath it as cut"}, "method": {"name": "r²SCAN on a slab, with HSE06 for the band edges that are marked so", "program": "dft", "known_error": "In our tests on ten faces, ionisation energies were on average 0.4 eV off in HSE06 and 0.8 in r²SCAN, and up to 1.1 and 1.7 too low (MgO), and seven faces' affinities 0.3 and 0.4 eV off on average, and up to 0.9 and 1.2; the surface energy is untested."}, "notes": ["The band edges are the crystal's own, and leave out the face's states in the gap.", "The cut breaks 10.9 Y–S (2.72 to 2.78 Å) bonds per nm², for the two new faces together.", "The slab is bare and stoichiometric. A learned potential (PET-OMat) chose its cut and starting positions, from which r²SCAN relaxed it, with its middle held. A reconstruction may have been missed.", "The remaining notes are on the crystal's structure and ground state.", "The gap in r²SCAN is typically 20 to 30% too narrow, by our tests."], "structure": {"cell": {"a": 10.694, "b": 13.287, "c": 6.451}, "sites": [["Y", "4a", 0, 0.0984, 0], ["Y", "8b", 0.185, 0.4002, 0.0875], ["Ga", "4a", 0, 0.2996, 0.6251], ["S", "4a", 0, 0.2832, 0.2758], ["S", "4a", 0, 0.459, 0.7691], ["S", "8b", 0.1626, 0.03, 0.2928], ["S", "8b", 0.1647, 0.2331, 0.8025]], "relaxed_in": "r²SCAN", "starting_structure": "a calculated one from the Materials Project", "slab": {"atoms": 60, "thickness_A": 25.0, "surface_cell": {"a": 6.45, "b": 8.53, "gamma": 90.0}}}, "values": {"surface_energy_J_per_m2": 0.63, "ionisation_energy_eV": 6.07, "electron_affinity_eV": 3.57, "ionisation_energy_hse06_eV": 6.45, "electron_affinity_hse06_eV": 3.35, "gap_at_face_eV": 1.62, "filled_surface_states_above_valence_top_eV": 0.88, "tensile_surface_stress_averaged_over_directions_N_per_m": 0.4, "outer_atoms_move_out_from_slab_middle_A": {"S": 0.04}}, "ground_state": {"method": "r²SCAN", "program": "dft", "energy_above_hull_meV_per_atom": 0, "magnetic_order": "none"}, "notes_on_the_results": {"notes": ["Another cut of this face gives 0.63 J/m²."]}, "run_times": {"this_property": ["The learned potential PET-OMat, first guess at the structure, which DFT may not use (20 atoms): 14 s on 4 vCPUs (Intel Xeon).", "The learned potential PET-OMat, screening and relaxations of candidate slabs, 4 runs (at most 128 atoms): from 67 s (1 face) to 7.2 min (13 faces) on 16 vCPUs, summing to 13 min.", "r²SCAN relaxation in a fixed cell, 8 runs (cell with vacuum): from 19 s (40 atoms, 6 k-points, 4 steps) to 53 s (60 atoms, 6 k-points, 4 steps) on 16 vCPUs, summing to 4.3 min.", "r²SCAN single point, 16 runs: from 12 s (40 atoms, 12 k-points, cell with vacuum) to 8.2 min (200 atoms, 4 k-points, cell with vacuum) on 16 vCPUs, summing to 29 min.", "r²SCAN single point, 8 runs: from 18 s (20 atoms, 32 k-points) to 42 s (40 atoms, 4 k-points, cell with vacuum) on 4 vCPUs, summing to 4.7 min.", "r²SCAN single point (200 atoms, 16 k-points, cell with vacuum): 12 min on 32 vCPUs (AMD EPYC).", "r²SCAN single point with band energies, 4 runs (60 atoms, cell with vacuum): from 41 s (8 k-points, bands at 14 k-points) to 1.8 min (6 k-points, bands at 17 k-points) on 16 vCPUs, summing to 4.6 min.", "r²SCAN single point with band energies, 2 runs (20 atoms, bands at 1 k-point): 8 s (16 k-points) and 12 s (36 k-points) on 4 vCPUs (AMD EPYC).", "HSE06 single point with band energies (20 atoms, 36 k-points, bands at 3 k-points): 22 s on 32 vCPUs (AMD EPYC).", "HSE06 single point, 4 runs (40 atoms, 4 k-points, cell with vacuum): 28 to 92 s each on 16 vCPUs, summing to 3.8 min.", "Together these used 22 vCPU-hours.", "These runs were for 7 cuts of its faces together."]}}